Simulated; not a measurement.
{"material": "amorphous SiO₂/largely crystalline HfO₂ with an oxide layer of 50% C and 50% Sr", "family": "dipole layers between amorphous silica and largely crystalline hafnia", "design": {"dopant": "C", "codopant": "Sr", "share": 50}, "added_cations_1e14_per_cm2": {"C": 3.63, "Sr": 3.63}, "method": "Learned potentials made this structure. NEP89 quenched the two films, and PET-MAD relaxed them, and then, with every mass set to 25 u, melted the middle of the stack at 5000 K, held it at 3200 K for 4.5 ps, cooled it to 1400 K in 9 ps and then to 100 K, and relaxed it. r²SCAN at 500 eV (PAW, Γ point, dipole correction) then relaxed it for up to 12 steps, towards 0.12 eV/Å. Atoms tagged 0 stayed where the potentials put them, and those tagged 2 moved as one body. The undoped stacks' and crystalline oxides' values were calculated beforehand in the DFT code, with the same PAW files. A threshold shift is the vacuum step of a blank, which is the same stack with a layer of HfO₂, less this stack's. In trials with C alone, no chain of bonds joined the silica to the hafnia in 12 of 16 cells. The shift of such a cell is that of two separate faces with the oxide between them, and not of a bonded gate stack. About half of the carbon was free CO₂.", "check_against_measurements": "This method missed its check: for six elements, differences between mean shifts were 0.32 V off, where 0.25 was allowed and predicting no change gives 0.44. That supports a large change's direction, and not its size. The other quantities are unchecked. No measured shift was compared for C. Measured with Sr alone, in other stacks: the most negative of five caps of unknown dose (Kirsch et al., Applied Physics Letters, 2008), whose shifts were 0.25 to 0.6 V in size (Sivasubramani et al., VLSI Symposium 2007).", "limits": "There is no silicon channel, gate metal or fixed charge, and the layer was put at the interface by hand. The potentials have no explicit long-range electrostatics. PET-MAD's energies favour large dipoles more than r²SCAN's do, so it probably exaggerates differences between layers. The slab's free faces can set its gap. The melt's height is fixed by an assumed volume for each oxide, which the added thickness mostly repeats.", "note": "This is one small glass. Its step scatters from glass to glass by 0.6 to 1.2 V, depending on the layer, so only the mean of many is a prediction. A state's shares are as the DFT code divides it among the atoms, and another division would give other shares.", "zero_of_the_shifts": "The blank only adds HfO₂ to HfO₂, which should shift nothing, yet its vacuum step lies 0.26 ± 0.05 V from that of the stack with no layer, for an unknown cause. So the zero of these shifts is unsure by about that much, and those from the blank were mostly more negative than the measured ones.", "threshold_shift_of_all_cells_V": {"mean": -0.908, "standard_error": 0.102, "cells": 125, "mean_from_the_stack_with_no_layer": -0.639}, "r2SCAN": {"vacuum_step_hafnia_less_silica_eV": -0.23, "slab_gap_eV": 3.966, "highest_filled_state_shares": {"O": 0.94, "Si": 0.0, "Hf": 0.05, "Sr": 0.01, "C": 0.0}, "lowest_empty_state_shares": {"O": 0.64, "Si": 0.17, "Hf": 0.04, "Sr": 0.06, "C": 0.08}, "threshold_shift_V": -1.397, "largest_force_left_eV_per_angstrom": 0.602, "dopants": {"C": {"effective_coordination_number": 2.6, "oxygen_bond_angstrom": 1.246, "share_of_its_oxygens_on_Si": 0.18, "share_of_its_oxygens_on_Hf": 0.45}, "Sr": {"effective_coordination_number": 5.28, "oxygen_bond_angstrom": 2.492, "share_of_its_oxygens_on_Si": 0.29, "share_of_its_oxygens_on_Hf": 0.58}}, "Si_O_Si_bridges": 46, "oxygens_on_one_Si": 4, "O_O_bonds": 0}, "structure_from_the_learned_potentials": {"cell_angstrom": [10.5, 10.5, 30.0], "elements": "O O O Si O Si Si Si O O O O O O Si O Si Si O O O O O O Si O Si O O Si Si Si O Si O O O Si Si O O O O O O O O Si O O O Si O Si O O O O O O Si O Si O Si O Si O Si O Si O O O O O O O Hf O O O O O O Hf Hf Hf O Hf O Hf O O Hf O O O O O O O O O O Hf O O Hf O O O O Hf O Hf Hf O O O O Hf O Hf O O Hf O O O Hf Hf O O Hf Hf Hf Hf O Hf Hf O O Hf Sr O O O Sr O O O O Sr O O C C O O Sr O C C", "tags": "10100011111111100111100011000101010111110011101110101110000000100111000011211211212212221111122212121121122211221111222221211221111121222221222111111111111111111111", "positions_angstrom": [[5.626, 8.176, 11.394], [4.009, 0.845, 5.914], [1.37, 0.083, 11.801], [4.506, 9.771, 6.028], [3.148, 3.468, 6.381], [2.521, 4.906, 6.977], [3.124, 5.145, 9.943], [9.309, 2.927, 9.368], [7.536, 9.209, 12.795], [8.35, 3.291, 10.636], [7.553, 4.212, 12.9], [2.1, 9.506, 14.081], [1.598, 4.797, 10.328], [8.61, 5.904, 11.644], [3.852, 2.833, 11.707], [4.399, 2.02, 8.274], [7.486, 9.611, 6.22], [4.396, 0.815, 9.528], [2.241, 2.755, 11.937], [3.027, 10.4, 9.724], [6.602, 6.824, 13.424], [7.993, 0.663, 6.079], [10.472, 0.589, 6.463], [8.596, 8.468, 5.806], [6.186, 8.347, 12.876], [6.085, 5.698, 11.089], [9.773, 7.464, 6.362], [3.448, 8.718, 5.317], [9.188, 4.302, 8.491], [2.162, 9.549, 10.809], [3.411, 1.947, 6.976], [8.85, 4.286, 11.81], [0.634, 7.739, 5.472], [0.721, 10.192, 13.26], [2.069, 1.305, 7.634], [3.157, 8.767, 11.846], [3.168, 7.128, 14.094], [7.115, 5.726, 12.326], [1.031, 3.514, 11.161], [8.916, 0.578, 11.717], [2.666, 6.396, 6.269], [0.243, 10.16, 8.859], [9.115, 8.692, 10.397], [4.074, 4.082, 10.726], [0.086, 0.661, 14.346], [9.349, 5.873, 6.289], [5.654, 10.257, 9.619], [3.311, 8.621, 13.421], [1.243, 8.35, 10.164], [8.902, 1.745, 8.357], [4.51, 1.586, 10.951], [9.834, 4.478, 7.002], [3.682, 6.579, 10.428], [8.946, 9.517, 11.837], [0.284, 2.65, 10.001], [1.863, 9.152, 7.157], [10.144, 7.732, 7.938], [6.03, 9.548, 5.447], [9.42, 3.087, 6.197], [0.948, 4.583, 7.151], [9.185, 1.55, 6.757], [3.348, 5.159, 8.335], [5.239, 6.928, 10.454], [7.209, 9.273, 7.783], [2.166, 7.961, 6.043], [4.704, 2.713, 13.138], [10.36, 8.647, 9.316], [10.344, 3.892, 12.244], [1.078, 0.036, 7.519], [4.611, 9.432, 7.626], [5.838, 8.989, 8.581], [5.655, 7.423, 8.969], [8.87, 6.242, 19.106], [7.077, 0.15, 15.876], [1.681, 4.308, 24.63], [5.687, 0.865, 20.965], [3.106, 7.769, 20.417], [4.12, 0.798, 24.68], [6.945, 3.263, 16.96], [8.59, 3.178, 18.17], [1.716, 2.561, 22.674], [8.196, 0.983, 20.427], [1.68, 0.807, 24.627], [6.933, 7.802, 24.631], [3.04, 4.234, 20.422], [5.558, 4.302, 23.157], [0.309, 4.304, 23.155], [8.226, 6.051, 24.255], [5.677, 4.075, 21.074], [7.004, 2.706, 20.598], [3.136, 6.399, 17.194], [2.202, 5.992, 20.662], [4.551, 4.518, 14.452], [4.123, 4.3, 24.681], [5.557, 0.8, 23.158], [9.37, 0.803, 24.683], [8.363, 4.088, 20.596], [1.718, 9.552, 22.673], [0.35, 2.442, 19.15], [9.373, 4.302, 24.68], [3.032, 2.484, 18.374], [0.24, 4.378, 17.257], [9.689, 2.555, 22.865], [3.348, 0.558, 17.365], [5.986, 8.005, 21.018], [8.224, 9.55, 24.256], [9.694, 9.556, 22.867], [4.441, 2.55, 22.867], [10.131, 7.757, 19.143], [1.363, 6.023, 14.864], [6.968, 6.053, 22.672], [9.692, 6.053, 22.861], [6.03, 2.376, 18.616], [1.307, 6.071, 16.935], [5.786, 9.882, 18.802], [4.689, 0.945, 19.108], [8.223, 2.552, 24.258], [4.442, 9.549, 22.865], [6.969, 9.547, 22.674], [6.932, 4.304, 24.628], [1.682, 7.801, 24.624], [6.908, 9.644, 20.478], [1.718, 6.049, 22.668], [9.856, 0.539, 19.466], [0.971, 6.029, 19.083], [4.443, 6.05, 22.865], [0.306, 0.806, 23.157], [0.57, 4.297, 21.016], [5.763, 2.741, 15.086], [0.603, 0.737, 21.082], [10.056, 2.522, 16.866], [1.894, 2.61, 20.509], [9.374, 7.8, 24.677], [3.055, 0.737, 20.326], [0.309, 7.802, 23.152], [5.561, 7.8, 23.158], [2.973, 6.05, 24.253], [2.972, 2.552, 24.256], [4.122, 7.8, 24.681], [9.837, 4.471, 19.339], [2.974, 9.549, 24.255], [6.966, 2.551, 22.675], [6.929, 0.801, 24.628], [2.066, 9.431, 20.659], [6.619, 5.97, 20.025], [6.924, 8.392, 16.356], [0.204, 7.715, 17.175], [9.73, 0.637, 17.455], [8.066, 1.568, 13.654], [0.544, 7.822, 21.012], [6.475, 5.046, 17.204], [4.93, 8.893, 13.809], [1.682, 1.86, 16.667], [1.085, 9.86, 16.433], [2.05, 5.699, 12.764], [0.881, 9.579, 19.034], [7.0, 9.526, 16.138], [2.11, 6.202, 13.848], [8.708, 9.137, 19.567], [8.524, 2.804, 15.661], [5.036, 6.424, 15.907], [10.146, 9.0, 12.862], [2.66, 1.665, 17.459], [4.992, 3.38, 14.278]]}, "structure_after_r2SCAN": {"cell_angstrom": [10.5, 10.5, 30.0], "elements": "O O O Si O Si Si Si O O O O O O Si O Si Si O O O O O O Si O Si O O Si Si Si O Si O O O Si Si O O O O O O O O Si O O O Si O Si O O O O O O Si O Si O Si O Si O Si O Si O O O O O O O Hf O O O O O O Hf Hf Hf O Hf O Hf O O Hf O O O O O O O O O O Hf O O Hf O O O O Hf O Hf Hf O O O O Hf O Hf O O Hf O O O Hf Hf O O Hf Hf Hf Hf O Hf Hf O O Hf Sr O O O Sr O O O O Sr O O C C O O Sr O C C", "tags": "10100011111111100111100011000101010111110011101110101110000000100111000011211211212212221111122212121121122211221111222221211221111121222221222111111111111111111111", "positions_angstrom": [[5.733, 8.187, 11.354], [4.009, 0.845, 5.914], [1.424, 0.081, 11.689], [4.506, 9.771, 6.028], [3.148, 3.468, 6.381], [2.521, 4.906, 6.977], [3.158, 5.143, 9.947], [9.324, 2.924, 9.368], [7.62, 9.3, 12.742], [8.384, 3.29, 10.643], [7.626, 4.252, 12.898], [2.196, 9.502, 13.956], [1.629, 4.826, 10.348], [8.661, 5.917, 11.592], [3.884, 2.833, 11.682], [4.399, 2.02, 8.274], [7.486, 9.611, 6.22], [4.427, 0.827, 9.513], [2.273, 2.706, 11.862], [3.055, 10.417, 9.619], [6.746, 6.913, 13.391], [7.993, 0.663, 6.079], [10.472, 0.589, 6.463], [8.596, 8.468, 5.806], [6.296, 8.412, 12.824], [6.122, 5.698, 11.113], [9.773, 7.464, 6.362], [3.448, 8.718, 5.317], [9.188, 4.302, 8.491], [2.224, 9.561, 10.712], [3.411, 1.947, 6.976], [8.897, 4.305, 11.796], [0.634, 7.739, 5.472], [0.818, 10.19, 13.156], [2.069, 1.305, 7.634], [3.287, 8.845, 11.714], [3.346, 7.098, 13.759], [7.183, 5.753, 12.326], [1.071, 3.512, 11.141], [9.03, 0.606, 11.618], [2.666, 6.396, 6.269], [0.243, 10.16, 8.859], [9.154, 8.667, 10.377], [4.116, 4.045, 10.654], [0.229, 0.726, 14.198], [9.349, 5.873, 6.289], [5.678, 10.262, 9.609], [3.42, 8.653, 13.287], [1.304, 8.339, 10.102], [8.902, 1.745, 8.357], [4.532, 1.56, 10.95], [9.834, 4.478, 7.002], [3.727, 6.564, 10.456], [9.024, 9.55, 11.78], [0.319, 2.678, 9.958], [1.863, 9.152, 7.157], [10.144, 7.732, 7.938], [6.03, 9.548, 5.447], [9.42, 3.087, 6.197], [0.948, 4.583, 7.151], [9.185, 1.55, 6.757], [3.348, 5.159, 8.335], [5.285, 6.921, 10.465], [7.209, 9.273, 7.783], [2.166, 7.961, 6.043], [4.696, 2.756, 13.123], [10.392, 8.638, 9.306], [10.39, 3.894, 12.225], [1.078, 0.036, 7.519], [4.611, 9.432, 7.626], [5.838, 8.989, 8.581], [5.655, 7.423, 8.969], [9.041, 6.608, 18.845], [7.207, 0.355, 15.976], [1.856, 4.68, 24.383], [5.844, 1.233, 20.716], [3.268, 8.139, 20.167], [4.295, 1.171, 24.432], [7.163, 3.532, 16.733], [8.802, 3.499, 17.934], [1.891, 2.933, 22.426], [8.368, 1.347, 20.202], [1.855, 1.18, 24.379], [7.108, 8.174, 24.383], [3.195, 4.621, 20.15], [5.732, 4.674, 22.909], [0.484, 4.676, 22.907], [8.401, 6.423, 24.007], [5.853, 4.438, 20.817], [7.184, 3.075, 20.361], [3.219, 6.854, 16.804], [2.344, 6.374, 20.412], [4.969, 4.692, 14.196], [4.298, 4.673, 24.433], [5.732, 1.172, 22.91], [9.545, 1.176, 24.435], [8.538, 4.46, 20.328], [1.893, 9.924, 22.425], [0.562, 2.806, 18.892], [9.548, 4.675, 24.433], [3.267, 2.86, 18.094], [0.394, 4.758, 17.0], [9.864, 2.927, 22.617], [3.559, 0.927, 17.086], [6.166, 8.382, 20.762], [8.399, 9.922, 24.008], [9.869, 9.928, 22.619], [4.616, 2.922, 22.62], [10.284, 8.132, 18.894], [1.403, 6.301, 14.571], [7.142, 6.425, 22.424], [9.867, 6.425, 22.614], [6.23, 2.719, 18.388], [1.388, 6.476, 16.658], [5.949, 10.263, 18.547], [4.864, 1.329, 18.874], [8.398, 2.924, 24.01], [4.617, 9.922, 22.617], [7.144, 9.919, 22.426], [7.107, 4.677, 24.38], [1.857, 8.173, 24.377], [7.073, 10.02, 20.236], [1.893, 6.421, 22.421], [10.026, 0.91, 19.236], [1.141, 6.425, 18.8], [4.618, 6.422, 22.617], [0.481, 1.178, 22.91], [0.742, 4.684, 20.756], [5.915, 2.827, 14.975], [0.769, 1.106, 20.833], [10.291, 2.875, 16.646], [2.076, 2.99, 20.273], [9.549, 8.173, 24.43], [3.214, 1.107, 20.067], [0.484, 8.174, 22.905], [5.736, 8.172, 22.91], [3.148, 6.422, 24.005], [3.147, 2.924, 24.008], [4.297, 8.172, 24.434], [10.012, 4.844, 19.084], [3.149, 9.921, 24.007], [7.141, 2.923, 22.427], [7.104, 1.173, 24.38], [2.235, 9.798, 20.422], [6.819, 6.339, 19.81], [6.872, 8.612, 16.459], [0.295, 8.108, 16.912], [9.958, 0.991, 17.222], [8.311, 1.53, 13.659], [0.711, 8.186, 20.762], [6.667, 5.301, 16.946], [5.021, 8.95, 13.731], [1.907, 2.249, 16.391], [1.353, 10.201, 16.298], [2.394, 5.27, 12.858], [1.048, 9.935, 18.8], [7.016, 9.751, 16.289], [2.3, 6.145, 13.688], [8.862, 9.516, 19.31], [8.747, 3.064, 15.426], [5.207, 6.63, 15.693], [10.221, 9.018, 12.794], [2.893, 2.046, 17.18], [5.198, 3.488, 14.14]]}, "run_times": ["melt and quench of 2 cells with the learned potential PET-MAD, 64 runs (164 atoms): 3,120 to 6,365 s each on 4 vCPUs (AMD EPYC, Intel Xeon).", "r²SCAN relaxation, 126 runs (164 atoms): 110 to 1,113 s each on 16 vCPUs (AMD EPYC, Intel Xeon).", "HSE06 single point, 4 runs (164 atoms): 417 to 576 s each on 16 vCPUs (AMD EPYC)."]}